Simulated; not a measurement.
{"formula": "Tl2Ge3Br8", "space_group": "C2/m", "property": "spin–orbit splittings at the band edges", "method": {"name": "r²SCAN with spin–orbit coupling", "program": "dft", "known_error": "In our tests on 11 semiconductors with no atom heavier than tellurium, r²SCAN's split-off energies were typically 5% under the measured ones (in Carrier and Wei, arXiv:cond-mat/0403409), while its gaps are usually too narrow, and its spin splittings have had only one test against measurement (Sakano et al., arXiv:1205.3005)."}, "notes": ["The bands, and so the gap, were made self-consistent with spin–orbit coupling, with no atom moved.", "The crystal has an inversion, which with time reversal keeps every level twofold, so no band's spins are split.", "Coordinates of k are in the reciprocal axes of the conventional cell.", "The remaining notes are on the crystal's structure and ground state.", "Without spin–orbit coupling, the gap in r²SCAN+rVV10 of a halide of Tl or Pb is typically about 10% too narrow."], "structure": {"cell": {"a": 15.786, "b": 7.978, "c": 7.181, "beta": 107.15}, "sites": [["Tl", "4i", 0.2541, 0, 0.8231], ["Ge", "2a", 0, 0, 0], ["Ge", "4h", 0, 0.2581, 0.5], ["Br", "4i", 0.1143, 0, 0.3825], ["Br", "4i", 0.3931, 0, 0.5578], ["Br", "8j", 0.1014, 0.249, 0.8926]], "relaxed_in": "r²SCAN+rVV10", "starting_structure": "a calculated one from the Alexandria database"}, "values": {"r²SCAN_gap_without_the_coupling_eV": 2.47, "r²SCAN_gap_with_the_coupling_eV": 2.39, "valence_top_at": "Γ", "conduction_bottom_at": "zone-boundary point k = (1, 0, 0)", "valence_spin_splitting_meV": 0, "valence_spin_splitting_coefficient_α_eV_Å": 0, "conduction_spin_splitting_meV": 0, "conduction_spin_splitting_coefficient_α_eV_Å": 0}, "ground_state": {"method": "r²SCAN+rVV10", "program": "dft", "energy_above_hull_meV_per_atom": 55, "magnetic_order": "none"}, "notes_on_the_results": {"notes": ["Without the coupling, neither edge is a threefold level that lies clear of the other bands, so no split-off energy is given."]}, "run_times": {"this_property": ["r²SCAN single point (13 atoms, 24 k-points): 6 s on 4 vCPUs (Intel Xeon).", "r²SCAN single point (13 atoms, 100 k-points): 7 s on 16 vCPUs (Intel Xeon).", "r²SCAN single point with band energies, 2 runs (13 atoms, 24 k-points): 8 s (bands at 37 k-points) and 13 s (bands at 77 k-points) on 16 vCPUs (Intel Xeon).", "r²SCAN single point with band energies (13 atoms, 24 k-points, bands at 17 k-points): 19 s on 4 vCPUs (Intel Xeon).", "r²SCAN+SOC single point with band energies (13 atoms, 24 k-points, with a search for the band edges over many further k-points): 21 s on 16 vCPUs (Intel Xeon).", "Together these used 15 vCPU-minutes."]}}